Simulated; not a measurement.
{"formula": "Li2ScPuO6", "space_group": "R3", "property": "relaxed structure and formation energy", "method": {"name": "r²SCAN+U (U = 1 eV on Pu)", "program": "dft", "known_error": "On 18 oxides and halides of Np and Pu in our tests, each left out of the fit of its elements' energies, it missed measured formation enthalpies by 0.04 eV per atom on average, but, partly against estimated enthalpies, it put some halides 0.05 to 0.27 too low."}, "notes": ["A learned potential took the relaxation's first steps, and DFT finished it. No distortion of lower symmetry was looked for, except any that an order of spins or orbitals brings, so the crystal may be unstable against one.", "The values with spin–orbit coupling rest on a further run, with no atom moved and the spins started along c. All the others leave it out.", "The hull is built from a list of measured and predicted phases of these elements, in the same method. Most of those were relaxed by a learned potential and then loosely by DFT, which in a few left the potential's cell as it was.", "The energies of the metals with a U, and of O₂, F₂ and Cl₂, each have a shift that is fitted to measured formation enthalpies.", "The density takes Pu's mass number as 244.", "A label such as Li1 counts that element's sites, in the structure's order.", "The formation energy is relative to bcc Li, hcp Sc (ferromagnetic in r²SCAN, unlike the real metal; the moments lower that metal by about 40 meV per Sc atom), Pu's fitted energy and O₂'s fitted energy.", "Our list of phases has no other structure of this formula, so none was compared.", "The moments on plutonium are the spins alone, without the orbital moment, which opposes the spin and is usually as large or larger. The real moments on plutonium, and their order, may be quite different, or they may vanish.", "Plutonium has no stable isotope, so this crystal is radioactive.", "Its gap is called direct or indirect in the zone of the magnetic cell, which is twice as large as the crystal's primitive cell and folds its bands.", "The formation energy isn't corrected for spin–orbit coupling.", "In our tests on NpO₂ and PuO₂, the gap in r²SCAN+U was 0.9 to 1.4 eV too narrow (against the measured gaps in McCleskey et al., J. Appl. Phys. 113, 013515, 2013).", "With spin–orbit coupling a gap in r²SCAN+U is usually too narrow, so it needn't be nearer the real one than the gap without.", "r²SCAN+U can choose the wrong magnetic order, or give one to a crystal that really has none."], "caution": "Some of these results are doubtful; see the notes after them.", "values": {"formation_energy_eV_per_atom": -2.695, "energy_above_hull_meV_per_atom": 68, "band_gap_eV": 2.04, "gap_is_direct": false, "least_direct_gap_eV": 2.07, "density_g_per_cm3": 5.9, "volume_Å3_per_atom": 11.23, "magnetic_order": "antiferromagnetic", "kind_of_order_is_decided_in_this_method": false, "net_moment_μB_per_formula_unit": 0.0, "band_gap_with_spin_orbit_eV": 1.71, "dimensions_of_bonding": 3, "is_polar": true, "nearest_neighbours_Å": {"Li–O": 1.99, "Pu–O": 2.0, "Sc–O": 2.08}, "neighbours": {"Li1": "6 O (3 at 2.00 and 3 at 2.33 Å) [LiO₆ octahedron, uneven bonds, angles 76 to 110°]", "Li2": "6 O (3 at 1.99 and 3 at 2.47 Å) [LiO₆ octahedron, uneven bonds, angles 68 to 113°]", "Sc": "6 O (3 at 2.08 and 3 at 2.13 Å) [ScO₆ octahedron, angles 85 to 95°]", "Pu": "6 O at 2.00 Å [PuO₆ octahedron, angles 87 to 94°]", "O1": "2 Li at 1.99 and 2.33 Å, 1 Pu at 2.00 Å and 1 Sc at 2.13 Å", "O2": "1 Pu at 2.00 Å, 2 Li at 2.00 and 2.47 Å and 1 Sc at 2.08 Å"}, "shortest_distances_of_other_pairs_Å": {"Li–Sc": 2.97, "Li–Pu": 3.08, "Li–Li": 3.73, "Sc–Pu": 3.8}, "lowest_mixture_of_other_formulas": [{"formula": "Li5PuO6", "space_group": "C2/m", "share_of_atoms": 0.48, "formation_energy_eV_per_atom": -2.348, "structure_is_from": "Alexandria"}, {"formula": "Sc2O3", "space_group": "Ia-3", "share_of_atoms": 0.25, "formation_energy_eV_per_atom": -3.946, "structure_is_from": "the Materials Project"}, {"formula": "PuO2", "space_group": "Fm-3m", "share_of_atoms": 0.18, "formation_energy_eV_per_atom": -3.613, "structure_is_from": "the Materials Project"}, {"formula": "O2", "share_of_atoms": 0.09}], "energy_above_that_mixture_meV_per_atom": 68}, "structure": {"cell": {"a": 5.24, "c": 14.163}, "sites": [["Li", "3a", 0, 0, 0], ["Li", "3a", 0, 0, 0.4874], ["Sc", "3a", 0, 0, 0.21], ["Pu", "3a", 0, 0, 0.7059], ["O", "9b", 0.0333, 0.3362, 0.7823], ["O", "9b", 0.0379, 0.6828, 0.2873]], "relaxed_in": "r²SCAN+U (U = 1 eV on Pu)", "before_relaxation": {"source": "a calculated one from the Alexandria database", "space_group": "R3", "cell": {"a": 5.309, "c": 14.303}, "sites": [["Li", "3a", 0, 0, 0], ["Li", "3a", 0, 0, 0.4881], ["Sc", "3a", 0, 0, 0.2099], ["Pu", "3a", 0, 0, 0.7058], ["O", "9b", 0.037, 0.336, 0.7823], ["O", "9b", 0.0419, 0.6877, 0.2873]]}}, "notes_on_the_results": {"notes": ["Through its 6 O, Li1 shares a face with 1 Sc, edges with 3 Pu, and corners with 6 Li (Li–O–Li 119 to 124°) and 3 Sc. Through its 6 O, Li2 shares a face with 1 Pu, edges with 3 Sc, and corners with 6 Li (Li–O–Li 119 to 124°) and 3 Pu. Through its 6 O, Sc shares a face with 1 Li, edges with 3 Li, and corners with 3 Li and 6 Pu. Through its 6 O, Pu shares a face with 1 Li, edges with 3 Li, and corners with 3 Li and 6 Sc.", "The magnetic order is undecided, since the lowest states are too close to rank with confidence.", "The gap depends on the order: in r²SCAN+U and on the same k-points, another state, with a net moment of 1.0 μB per formula unit, has a gap that is 0.07 eV narrower.", "Occupations of the f shells' natural orbitals, out of 1 for each spin, with U = 1 eV on Pu: Pu, majority 0.99, 0.51 × 3, 0.23 × 2, 0.21 and minority 0.36 × 2, 0.35, 0.20 × 2, 0.18, 0.00. These 5f orbitals are found without spin–orbit coupling, which would mix them, so the real states are combinations of them.", "The electrons with a U may settle in several states, and this is the lowest that a search found in this cell."]}, "run_times": {"relaxation_and_ground_state": ["The learned potential PET-OMat, first guess at the structure, which DFT may not use (10 atoms): 9 s on 4 vCPUs (AMD EPYC).", "r²SCAN+U single point, 10 runs: from 11 s (10 atoms, 98 k-points, light settings) to 73 s (10 atoms, 7×7×7 k-mesh, spin-polarised) on 4 vCPUs (Intel Xeon), summing to 4.5 min.", "r²SCAN+U single point, 5 runs (spin-polarised): from 12 s (20 atoms, 54 k-points, light settings) to 35 s (20 atoms, 196 k-points) on 16 vCPUs (Intel Xeon), summing to 1.7 min.", "r²SCAN+U search for the lowest filling of the orbitals, 2 runs (spin-polarised, light settings): 19 s (20 atoms, 16 k-points) and 88 s (10 atoms, 25 k-points) on 4 vCPUs (Intel Xeon).", "r²SCAN+U relaxation (10 atoms, 98 k-points, spin-polarised, 9 steps): 40 s on 16 vCPUs (Intel Xeon).", "r²SCAN+U single point with band energies, 3 runs (20 atoms, 196 k-points, spin-polarised): from 49 s (bands at 48 k-points) to 87 s (bands at 37 k-points) on 16 vCPUs (Intel Xeon), summing to 3.3 min.", "r²SCAN+U single point with band energies (20 atoms, 32 k-points, bands at 10 k-points, spin-polarised): 60 s on 4 vCPUs (Intel Xeon).", "r²SCAN+U+SOC single point with band energies, 2 runs (20 atoms, 32 k-points): 49 s (bands at 10 k-points) and 6.4 min (with a search for the band edges over many further k-points) on 16 vCPUs (Intel Xeon).", "Together these used 3.9 vCPU-hours."]}}